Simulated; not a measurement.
{"formula": "Ca4ZrTi3Si4O20", "space_group": "P-1", "property": "band gap", "method": {"name": "HSE06, without phonons or spin–orbit coupling, but for the values that name the coupling", "program": "dft"}, "notes": ["Whether the gap is direct is left open, since the calculated cell is nearly 2 copies of a smaller one, whose bands it folds together."], "values": {"band_gap_eV": 4.66, "gap_type": null, "least_direct_gap_eV": null, "band_gap_with_spin_orbit_eV": 4.66}, "structure": {"cell": {"a": 6.609, "b": 7.12, "c": 8.766, "alpha": 89.46, "beta": 89.23, "gamma": 66.4}, "sites": [["Ca", "2i", 0.0056, 0.2735, 0.6652], ["Ca", "2i", 0.495, 0.2607, 0.1722], ["Zr", "1a", 0, 0, 0], ["Ti", "1c", 0, 0.5, 0], ["Ti", "1f", 0.5, 0, 0.5], ["Ti", "1h", 0.5, 0.5, 0.5], ["Si", "2i", 0, 0.7507, 0.6779], ["Si", "2i", 0.4946, 0.2544, 0.8166], ["O", "2i", -0.0014, 0.7376, 0.0817], ["O", "2i", 0.1067, 0.372, 0.2097], ["O", "2i", 0.1057, 0.8802, 0.7779], ["O", "2i", 0.1839, 0.5814, 0.5669], ["O", "2i", 0.1852, 0.0987, 0.4392], ["O", "2i", 0.311, 0.4192, 0.9297], ["O", "2i", 0.3302, 0.901, 0.0636], ["O", "2i", 0.4007, 0.1194, 0.7102], ["O", "2i", 0.3978, 0.6167, 0.29], ["O", "2i", 0.4947, 0.7504, 0.5685]], "relaxed_in": "r²SCAN", "starting_structure": "a calculated one from the Materials Project"}, "ground_state": {"method": "r²SCAN", "program": "dft", "energy_above_hull_meV_per_atom": 10, "band_gap_eV": 3.45, "magnetic_order": "none"}, "notes_on_the_results": {"notes": ["Spin–orbit coupling doesn't change the gap in r²SCAN on this structure, and so is taken not to change HSE06's."], "on_the_method": {"known_error": "In our tests on 35 oxides of early transition metals to which it gave over 4 eV, HSE06's gap was always wider than the measured one, mostly an edge of absorption, by 1.0 eV on average."}}, "run_times": {"this_property": ["HSE06 single point with band energies (32 atoms, 18 k-points, bands at 9 k-points): 37 s on 16 vCPUs (AMD EPYC).", "r²SCAN+SOC single point with band energies (32 atoms, 24 k-points, with a search for the band edges over many further k-points): 33 s on 16 vCPUs (AMD EPYC).", "Together these used 19 vCPU-minutes.", "Of these, the runs added for a study of the band edges with spin–orbit coupling (methods run: r²SCAN+SOC) used 8.8 vCPU-minutes.", "A calculation may also rest on runs that weren't added for it."]}}